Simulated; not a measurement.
{"formula": "Ca2Mg2As3", "space_group": "C2/m", "property": "electronic permittivity and Born charges", "method": {"name": "HSE06 perturbation theory, with the ions held, on the structure from r²SCAN", "program": "dft", "known_error": "In our tests of HSE06 on 19 crystals without moments, the electronic permittivity was typically 2% from the measured one, and at worst 35% too low."}, "notes": ["The indices and the reflectance, at normal incidence, hold well below the gap and above the vibrations, and the polarisability is by Clausius and Mossotti's relation. A single permittivity is a mean over directions, and the single index and the reflectance follow from the mean electronic permittivity. The principal indices are listed lowest first, and the birefringence is their spread.", "Tensors have x along a and y in the plane of a and b, and a Born tensor is that of the atom at its site's listed position, with a row for each direction of the field. An element's sites are numbered in the structure's order.", "The structure's stability wasn't tested in HSE06."], "caution": "Some of these results are doubtful; see the notes after them.", "structure": {"cell": {"a": 15.812, "b": 4.328, "c": 11.949, "beta": 125.87}, "sites": [["Ca", "4i", 0.1178, 0, 0.4683], ["Ca", "4i", 0.2314, 0, 0.8289], ["Mg", "4i", 0.0876, 0, 0.1591], ["Mg", "4i", 0.4527, 0, 0.1828], ["As", "4i", 0.1261, 0, 0.9732], ["As", "4i", 0.3456, 0, 0.6874], ["As", "4i", 0.4174, 0, 0.3791]], "relaxed_in": "r²SCAN", "starting_structure": "a calculated one from the Alexandria database"}, "values": {"electronic_permittivity": 8.51, "refractive_index": 2.92, "principal_refractive_indices": [2.836, 2.853, 3.056], "birefringence": 0.22, "reflectance_below_the_gap": 0.239, "electronic_polarisability_Å3_per_formula_unit": 28.3, "electronic_permittivity_tensor": [[8.4, 0, 0.5], [0, 8.04, 0], [0.5, 0, 9.08]], "born_charges_e": [{"site": "Ca1", "mean": 2.45, "tensor": [[2.53, 0, -0.06], [0, 2.57, 0], [-0.1, 0, 2.25]]}, {"site": "Ca2", "mean": 2.33, "tensor": [[2.32, 0, 0.1], [0, 2.18, 0], [0.3, 0, 2.49]]}, {"site": "Mg1", "mean": 1.73, "tensor": [[1.83, 0, -0.04], [0, 1.77, 0], [-0.06, 0, 1.59]]}, {"site": "Mg2", "mean": 1.72, "tensor": [[1.66, 0, 0.23], [0, 1.66, 0], [-0.21, 0, 1.84]]}, {"site": "As1", "mean": -3.06, "tensor": [[-3.03, 0, -0.15], [0, -2.83, 0], [-0.14, 0, -3.33]]}, {"site": "As2", "mean": -2.92, "tensor": [[-3.22, 0, -0.1], [0, -2.91, 0], [-0.09, 0, -2.64]]}, {"site": "As3", "mean": -2.24, "tensor": [[-2.1, 0, 0.03], [0, -2.44, 0], [0.29, 0, -2.2]]}]}, "ground_state": {"method": "r²SCAN", "program": "dft", "energy_above_hull_meV_per_atom": 45, "magnetic_order": "none"}, "notes_on_the_results": {"notes": ["Those differ slightly, which adds to the error of any difference between the runs, and can by itself fail a check.", "The field's first k-mesh was too coarse, so HSE06's response is from a finer one.", "Where the gap without exact exchange is narrow or closed, as it is here, HSE06's electronic permittivity can be far off.", "The remaining notes are on the crystal's structure and ground state.", "At its size, the gap in r²SCAN is typically 20 to 40% too narrow, by our tests, and can be under half the real one."]}, "run_times": {"this_property": ["HSE06 single point (14 atoms, 30 k-points): 41 s on 16 vCPUs (Intel Xeon).", "HSE06 DFPT permittivity and Born charges with their ground state (14 atoms, 30 k-points): 29 min on 32 vCPUs (Intel Xeon).", "r²SCAN DFPT permittivity and Born charges with their ground state (14 atoms, 30 k-points): 2.2 min on 16 vCPUs (Intel Xeon).", "r²SCAN DFPT permittivity and Born charges with their ground state (14 atoms, 81 k-points, 375-point k-mesh for the density and further k-points of its own for the field's response): 85 s on 16 vCPUs (AMD EPYC).", "HSE06 DFPT permittivity and Born charges with their ground state (14 atoms, 108 k-points, further k-points of its own for the field's response): 13 min on 32 vCPUs (Intel Xeon).", "Together these used 24 vCPU-hours."]}}